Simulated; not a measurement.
{"formula": "Sr2BiV3O11", "space_group": "P-1", "property": "point defect", "of": {"defect": "O vacancy", "site": ["O", "2i", 0.4734, 0.6596, 0.4055]}, "method": {"name": "r²SCAN supercell at one k-point, searched from several starting structures in PBEsol, corrected for its size, and set against HSE06's band edges", "program": "VASP 6.6.1, with our DFT code for the band edges and the permittivity, and pydefect 0.10.1 for the correction", "known_error": "Seven anion vacancies' levels were 0.6 eV from measured ones on average; formation energies were 0.5 eV off for Schottky and Frenkel pairs, nearly all in halides, and a like calculation of neutral oxygen vacancies was 0.8 eV off."}, "caution": "Some of these results are doubtful; see the notes after them.", "structure": {"cell": {"a": 6.984, "b": 7.009, "c": 10.225, "alpha": 98.87, "beta": 95.76, "gamma": 92.54}, "sites": [["Sr", "2i", 0.147, 0.2543, 0.4761], ["Sr", "2i", 0.1583, 0.6079, 0.8646], ["Bi", "2i", 0.3468, 0.076, 0.1406], ["V", "2i", 0.1392, 0.1114, 0.8351], ["V", "2i", 0.3423, 0.7634, 0.5391], ["V", "2i", 0.3683, 0.5769, 0.237], ["O", "2i", 0.0451, 0.0578, 0.2327], ["O", "2i", 0.084, 0.2584, 0.9726], ["O", "2i", 0.1634, 0.4655, 0.2633], ["O", "2i", 0.1861, 0.9139, 0.489], ["O", "2i", 0.2002, 0.2576, 0.7301], ["O", "2i", 0.1998, 0.6041, 0.5986], ["O", "2i", 0.3276, 0.7493, 0.1375], ["O", "2i", 0.3285, 0.9719, 0.8927], ["O", "2i", 0.4686, 0.1264, 0.3506], ["O", "2i", 0.4734, 0.6596, 0.4055], ["O", "2i", 0.4926, 0.4026, 0.1561]], "relaxed_in": "r²SCAN", "starting_structure": "a calculated one from the Materials Project"}, "values": {"host_band_gap_eV": 4.05, "stable_charges": [2, 1, 0], "further_charges_may_be_stable": true, "transition_levels": [{"charges": "+2/+1", "above_valence_band_eV": 2.67, "below_conduction_band_eV": 1.37}, {"charges": "+1/0", "above_valence_band_eV": null, "below_conduction_band_eV": null}], "formation_energy_with_fermi_level_at_valence_band_top_eV": {"+2": -4.46, "+1": -1.79, "0": null}, "formation_energy_with_fermi_level_in_mid_gap_eV": -0.41, "growth_for_these_energies": {"favours_the_defect": "most", "chemical_potentials_from_elements_at_0_K_eV": {"O": -2.38}, "in_equilibrium_with": ["elemental Bi", "solid Sr₂V₃O₉ from the Materials Project"]}, "opposite_growth": {"chemical_potentials_from_elements_at_0_K_eV": {"O": -1.1}, "in_equilibrium_with": ["O₂ gas at 1000 K and 1 bar"], "adds_to_formation_energy_eV": 1.28}, "unpaired_electrons": {"+2": 0, "+1": 1}, "capture_of_a_carrier": {"charge_before": 1, "captures": "hole", "zero_phonon_line_eV": 2.67, "relaxation_energy_eV": 1.05, "mean_phonon_energy_meV": 83, "huang_rhys_factor": 12.6, "classical_barrier_to_nonradiative_capture_eV": 0.63, "emission_peak_if_radiative_eV": 1.62, "emission_width_at_300_K_eV": 0.73}}, "ground_state": {"method": "r²SCAN", "program": "our DFT code", "energy_above_hull_meV_per_atom": 0, "magnetic_order": "none"}, "notes_on_the_results": {"notes": ["Charges from +2 to 0 were calculated, in a supercell of 68 atoms whose images lie 9.7 Å apart. There, at one mean-value k-point, away from Γ, VASP relaxed nine defect structures with PBEsol, and then, with r²SCAN, the best at each charge that the defect held. A relaxation stops, often at its first step in the second functional, once it is predicted to gain under 4 meV more in the first or 8 meV in the second, and that gain is counted. One that runs out of steps may have up to 50 meV left. The size correction (after Kumagai and Oba) uses a static permittivity of 12.8 to 20.0 by axis. Of three sites it is on the one that is lowest at a charge of +2, by 1.25 and 1.35 eV in PBEsol. Its other charges were started only there, and on another site its levels may differ. Of the eleven sites that O has, only three were calculated.", "Aligned by the mean electrostatic potential, HSE06's valence-band top lies 0.52 eV below r²SCAN's, and its conduction-band bottom 0.50 eV above r²SCAN's, whose gap is 3.03 eV with the supercell's settings. These values leave out spin–orbit coupling, which narrows the ground state's gap by 0.09 eV. Unless it is said below, a deep level stays put while those edges move, so its depth changes by that edge's shift.", "The level (+1/0) isn't given: a further electron may well be held like the one before it, but this method can't show how deeply. It isn't known whether the defect can turn negative.", "At a charge of +2, one O atom nearby moves 1.9 Å, to lie between two empty sites, and then has 2 V at 1.77 to 1.82 Å. At a charge of +1, with one unpaired electron and 79% of the atoms' spin on one V, one O atom nearby moves 2.1 Å, into the empty site (so that the vacancy is then on that atom's site), and then has 2 V at 1.76 to 1.86 Å.", "At a charge of 0 it or the atoms near it can rearrange, but the best such structure that was found misses being stable by 0.53 eV where it comes nearest: its 2 nearest V (at first 1.80 Å away) move about 0.1 Å inwards.", "At a charge of +1 the defect can capture a hole from the valence-band top, which frees 2.67 eV. The atoms then move, by 2.3 amu^½ Å in mass-weighted distance, and give 1.05 eV to phonons, so the emission peaks at 1.62 eV. Of that relaxation, 0.37 eV is the correction for the cell's size, mostly for the ions' polarisation beyond it. The motion and its forces are only those within the cell. By the forces that set off that motion, the phonons' mean energy is 83 meV, and so the Huang–Rhys factor is 13. That makes the band 0.70 eV wide at half its height in the cold, and 0.73 eV at 300 K. The two states' parabolas cross 0.63 eV up, which is the classical barrier to capture without light. Any error in HSE06's gap passes into these energies. Stiff modes rule the phonons' mean energy, so the Huang–Rhys factor is a lower bound. The hole is taken from its band's edge, though by this method it first traps itself in this crystal, by 0.57 eV, which would lower the zero-phonon line by as much. In our tests in GaN, this method's emission peaks were 0.15 to 0.9 eV too low.", "These further numbers aren't settled. By r²SCAN's own states, at +2, +1 and 0, (+1/0) lies 0.39 eV inside the conduction band.", "These numbers aren't settled, and are only for information. With the Fermi level at the valence-band top, the formation energy came out at 2.12 eV or less at a charge of 0. A bound isn't a run's energy, but that of the next charge with a weakly bound carrier added.", "O₂ is taken as no richer than at 1000 K and 1 bar, and all else is at 0 K. With the Fermi level less than 2.23 eV above the valence-band top its energy is below zero, so it would form until it had pushed the Fermi level back.", "At a charge of +1 the vacancy has moved from the site that is named to a neighbouring one, which may be of another kind. Only the nearest neighbours are listed, so longer bonds may be left out. In such a compound of Bi and V, HSE06's gap may be too wide as well as too narrow, and the levels' depths err with it. The edges' error also passes into the formation energies of charged states, and of those with a shallow or localised carrier.", "The remaining notes are on the crystal's structure and ground state.", "Without spin–orbit coupling, a wide gap in r²SCAN of an oxide of Bi is typically within about 10% of the measured edge of absorption."]}, "run_times": {"this_property": ["Our DFT code, r²SCAN single point (34 atoms, 24 k-points): 10 s on 16 vCPUs (AMD EPYC).", "Our DFT code, HSE06 single point with band energies (34 atoms, 12 k-points, bands at 2 k-points): 3.6 min on 16 vCPUs (AMD EPYC).", "Our DFT code, r²SCAN single point with band energies (34 atoms, 40 k-points, bands at 4 k-points): 15 s on 16 vCPUs (AMD EPYC).", "Our DFT code, r²SCAN DFPT Γ-point phonons, permittivity and Born charges with their ground state (34 atoms, 24 k-points, further k-points of its own for the field's response): 2.3 min on 16 vCPUs (Intel Xeon).", "pydefect, finite-size charge corrections, 10 runs: 2 to 3 s each on 4 vCPUs (AMD EPYC), summing to 27 s.", "Its runs, timed or not, include those on the perfect crystal, and any on an element, but not those behind its hull of competing phases."]}}